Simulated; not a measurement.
{"material": "amorphous Al₈₅W₁₅ oxide", "nominal_atomic_percent": {"Al": 31.19, "O": 63.3, "W": 5.5}, "how_its_cells_were_made": "The learned potential PET-MAD-S 1.6 cooled 6 melts of about 103 atoms (starting temperature 3000 to 3600 K) at 66 to 79 K/ps, with its pressure corrected to DFT's, to 45% of their starting temperature, and then to 300 K in a few ps. VASP, in r²SCAN+rVV10 without spin, then relaxed each glass's atoms and volume at 0 K. Springs kept the hot anions from pairing. So fast a quench leaves more disorder than a real glass has, and the composition may really crystallise or unmix.", "cell": "Number 2 of 6. One cell's values scatter about the glass's.", "atoms_in_the_cell": {"Al": 32, "O": 63, "W": 5}, "structure": {"method": "A learned potential's quench, last relaxed in r²SCAN+rVV10 by our DFT code.", "cubic_cell_side_angstrom": 10.566, "positions_angstrom": {"Al": [[6.62, 3.12, 10.53], [9.68, 2.33, 1.08], [6.31, 9.43, 1.87], [2.78, 5.34, 9.36], [3.67, 8.38, 8.19], [4.32, 7.22, 0.68], [8.75, 3.38, 9.04], [2.85, 6.25, 6.5], [7.48, 7.83, 0.01], [5.99, 5.11, 2.12], [8.6, 5.22, 1.15], [1.75, 7.85, 10.48], [5.7, 4.66, 7.87], [2.8, 6.05, 3.31], [10.35, 5.6, 3.72], [5.11, 10.31, 6.49], [6.18, 7.23, 6.75], [0.43, 0.0, 4.4], [2.63, 9.51, 5.8], [4.01, 8.94, 3.52], [2.55, 0.21, 8.8], [4.93, 1.16, 1.65], [7.35, 7.26, 3.77], [7.95, 0.45, 0.15], [0.92, 4.6, 0.83], [3.71, 2.93, 9.99], [9.85, 9.66, 1.39], [8.54, 6.32, 8.56], [9.05, 2.56, 4.17], [1.29, 8.39, 2.6], [4.97, 5.49, 5.1], [0.38, 4.77, 7.11]], "O": [[2.34, 9.09, 9.33], [7.95, 8.09, 6.34], [8.82, 2.08, 2.56], [9.96, 4.02, 4.34], [2.27, 3.88, 10.28], [2.58, 7.96, 6.74], [6.93, 3.74, 8.89], [3.55, 1.29, 9.57], [4.17, 7.19, 3.35], [3.7, 7.02, 9.49], [1.16, 1.41, 3.6], [5.85, 8.16, 0.6], [3.15, 5.5, 4.97], [8.2, 9.19, 0.88], [10.13, 5.42, 1.95], [4.62, 9.98, 2.26], [9.93, 7.25, 7.78], [3.4, 2.88, 4.2], [9.51, 10.16, 7.46], [7.85, 8.15, 8.87], [7.4, 2.64, 4.93], [5.48, 4.47, 3.69], [1.95, 5.37, 7.73], [4.33, 9.51, 5.15], [3.52, 10.18, 7.41], [5.46, 8.68, 7.55], [9.02, 6.81, 4.33], [6.9, 10.49, 6.43], [5.09, 2.63, 0.52], [8.32, 6.3, 10.34], [6.95, 6.01, 7.78], [7.31, 0.08, 9.11], [6.91, 8.85, 3.36], [4.29, 4.29, 8.91], [10.44, 9.59, 3.02], [9.75, 0.58, 0.52], [0.3, 5.98, 5.76], [9.21, 2.13, 7.86], [0.06, 8.86, 5.43], [1.18, 6.81, 3.41], [1.03, 0.96, 8.4], [7.37, 6.27, 2.32], [5.54, 1.82, 3.2], [7.17, 4.16, 1.22], [1.39, 0.25, 5.94], [9.45, 4.78, 8.08], [0.45, 8.48, 0.92], [2.24, 9.26, 3.91], [9.77, 1.18, 5.22], [0.73, 2.91, 1.57], [6.49, 0.45, 1.1], [4.6, 6.24, 6.91], [9.68, 3.93, 0.01], [1.39, 6.12, 10.35], [4.68, 5.61, 1.12], [0.76, 3.09, 6.67], [5.45, 4.07, 6.16], [2.22, 4.6, 2.43], [6.29, 6.68, 5.07], [5.02, 1.46, 5.94], [8.1, 2.18, 10.37], [3.19, 1.67, 1.78], [2.81, 7.94, 1.36]], "W": [[9.74, 7.5, 5.99], [2.21, 2.65, 2.88], [0.06, 1.46, 6.97], [7.84, 9.69, 7.71], [5.62, 2.67, 4.76]]}}, "density": {"method": "The volume that VASP's r²SCAN+rVV10 gave after the learned potential's quench.", "known_error": "It was 4% from the measured density (root mean square) in 45 oxide glasses and dense films.", "g_per_cm3": 3.93}, "thermal_conductivity": {"method": "Calculated by the harmonic theory of Allen and Feldman, in r²SCAN+rVV10 without spin, by our plane-wave PAW DFT code. That relaxed the cell's atoms again at its volume, to 0.003 eV/Å, and found its force constants by perturbation theory, at 500 eV and Γ. They were interpolated to 4×4×4 wavevectors, with the long-ranged forces of the Born charges. A mode's diffusivity sums its couplings to the others by the heat flux, and we gave that sum's delta function a Gaussian's standard deviation of 1.4 meV, which is four spacings of the lower half of the modes. The modes have Bose–Einstein statistics, and the structure is frozen at every temperature. Anharmonicity, the long free paths of sound waves, any electrons' heat and a film's interfaces are left out.", "known_error": "It usually reads low, and it failed its check on films. For about 55 bulk oxide glasses at room temperature, it gave a median 0.8 of the measured value, and 0.65 to 1.1 for eight in ten. About a quarter of those were measured as diffusivities, which we multiplied by our own heat capacities. For 19 oxide and nitride films the median was 0.8 too, but that range was 0.5 to 1.6, and it predicted the changes between one laboratory's films no better than assuming none. In–Zn and In–Ga–Zn oxides read 0.45 to 0.75, and no oxide of Hf or Zr could be checked. Other temperatures are nearly unchecked, and the cold values can be much lower still, as Si₃N₄'s was at 100 K.", "at_300_k_w_per_m_k": 1.13, "along_x_y_and_z_at_300_k_w_per_m_k": [1.12, 1.13, 1.13], "by_temperature_w_per_m_k": {"100 K": 0.446, "150 K": 0.694, "200 K": 0.883, "250 K": 1.02, "300 K": 1.13, "400 K": 1.26, "500 K": 1.34, "600 K": 1.39}}, "dielectric_response": {"method": "Perturbation theory in r²SCAN+rVV10 by our DFT code, on a shifted 2×2×2 mesh, with the ions' part from the harmonic modes at Γ. One soft mode can dominate that part in a cell.", "known_error": "These weren't themselves checked against measurements. In 356 oxide cells both constants were a median 2% above those of a method in VASP, whose static constant erred by about 25% against measured oxides. That one was 1.6 to 1.8 times too high for five of nine films with much La or Zr, and only 0.4 to 0.6 of the four highest measured constants, those of Nb₂O₅, SrTa₂O₆, LaLuO₃ and a bismuth borate.", "electronic_dielectric_constant": 3.01, "static_dielectric_constant": 10.1, "mean_born_charges_e": {"Al": 2.88, "O": -1.87, "W": 5.12}}, "run_times": ["r²SCAN+rVV10 relaxation, perturbation theory with a field and Allen–Feldman sums in our DFT code (100 atoms): 354 s on 16 vCPUs (AMD EPYC)."]}